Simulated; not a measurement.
{"step": "the O vacancy + H₂ → 2 H on its cations", "site": "a vacancy of O", "place": "0.5 Å into the amorphous In₃GaZn₂O₈ from interface 2, amorphous In₃GaZn₂O₈ over amorphous HfO₂", "stack": "amorphous HfO₂ on amorphous In₃GaZn₂O₈", "series": ["the reactions of one O vacancy (at O238, a vacancy of O) in a stack of amorphous HfO₂ on amorphous In₃GaZn₂O₈, by the reagent", "the step the O vacancy + H₂ → 2 H on its cations, at the O vacancy of amorphous In₃GaZn₂O₈ in a stack of amorphous HfO₂ on amorphous In₃GaZn₂O₈, by its depth at interface 2, amorphous In₃GaZn₂O₈ over amorphous HfO₂", "the O vacancy + H₂ → 2 H on its cations, at the vacancy that O238 leaves in a stack of amorphous HfO₂ on amorphous InGa₃Zn₂O₈, and in stacks made from the same glass, by the channel's share of In among In and Ga"], "model": "The clean cell has 260 atoms and is 11.0 × 11.0 Å in the plane. It repeats 14 Å of amorphous In₃GaZn₂O₈ and 12 Å of amorphous HfO₂, with no vacuum. The periodic stack has 14 Å of amorphous In₃GaZn₂O₈ and 12 Å of amorphous HfO₂, with two abrupt interfaces and no hydrogen. Both glasses were melted and quenched together, with walls to keep their cations from mixing, on the learned potential NEP89, and then annealed on the learned potential PET-MAD, while a restraint kept the layers from polarising along the normal. This one was chosen from 8 that r²SCAN relaxed, by their energies, gaps, built-in fields and odd coordinations. It was quenched as InGaZnO₄, and In then replaced half of the Ga, evenly in depth and on the sites with more neighbours. r²SCAN aged it by keeping whichever of 812 local disturbances lowered it, and relaxed its atoms and its period at a fixed area. The glass rearranged on that replacement, with atoms moving by up to 2.3 Å, so a site may have other neighbours than in the InGaZnO₄ stack. The disorder of so small a cell leaves a built-in field of about 0.4 V/nm in the amorphous In₃GaZn₂O₈, in r²SCAN. It is one model of many possible local structures.", "method": "Plane-wave PAW DFT in our DFT code, with waves that fade out about a cutoff of 510 eV and end at 561, the one k-point (¼, ¼, ¼) and 0.01 eV of Gaussian smearing. A model of springs sketched routes for this step, with its possible partners and the sides from which they meet. A learned potential followed those, and proposed 4 routes. The meta-GGA r²SCAN took a single point at each one's top, and relaxed the ends of each, with all atoms free in a fixed lattice. It ran a climbing-image nudged elastic band of five inner images on 2 of them, and the one with about the lowest top is given, with a preference for the named bonds and for low ends. The screened hybrid HSE06 then relaxed that route's ends and band again. The values in the double range-separated hybrid HISS are single points on HSE06's structures. The values in r²SCAN+rVV10 and the GGA RPBE are single points on r²SCAN's structures. The periodic images of each stage's fitted dipole are removed by this study's own model of layered dielectrics. Every functional's start, top and end were solved with a search for lower electronic states. This is one step at one site of one model, and another mechanism can be lower. The energies have no vibrations, tunnelling or temperature.", "known_errors": "Against 10 measured activation energies of H₂'s reaction with dangling bonds and of the H's loss, with zero-point terms, HSE06 was 0.35 eV off on average (16% of their size). That missed our marks, but beat predicting no change between like cases. The others' mean misses were: HISS 0.36 eV (17%), r²SCAN 0.39 eV (18%). At the Si and Ge of a channel, its barriers counted from H₂ in the gas were on average 0.33 eV too low (21%), and its energies to free an H atom 0.48 eV too high (18%). Some of the measured barriers count from H₂ dissolved in the oxide, which could move that first error by 0.1 eV (6%) either way. Those are all in Si, SiGe, SiC or SiO₂, and no other material's, passivant's or step's energy was checked. In 162 cases drawn at random, a wider search from another seed found a top over 0.1 eV lower in r²SCAN for 11, by up to 1.05 eV (65% of its barrier). In 124 cases, VASP's r²SCAN barrier on the same structures differed by 0.01 eV on average (0.9%). A site alone was relaxed once from the clean stack's structure, with no search for lower forms. ", "notes": ["In HSE06 and r²SCAN an atom over 5 Å away moves by over 0.4 Å between the ends, so the energies may include a change in the stack itself.", "The two paths differ in whether In9–O218 changes, so some of the functionals' spread may come from that.", "In HSE06, HISS, r²SCAN, r²SCAN+rVV10 and RPBE the start has two electrons in the stack's own bands, or on atoms further from the site. Its energy then may depend on this thin cell, so no barrier or reaction energy uses it.", "In HISS, r²SCAN and r²SCAN+rVV10 the top is lower with more unpaired spins than the path had, and has that state's energy, without a relaxation of its own."], "conventions": "The reaction energy is the end's less the start's. Each is this route's own local minimum, with the reactants or the products side by side, and their lowest form can lie well under it. Atoms keep their numbers in the clean stack, but for added ones and the site's own H, which follow those, and z runs across the layers. Each near atom is given in one periodic image, so a bond may cross the cell's edge. An IAO charge is an atom's charge in our DFT code's intrinsic atomic orbitals.", "bonds_in_HSE06": {"broken": ["In5–O260", "In27–O240", "In35–O230", "Zn49–O206", "Hf144–O195", "H261–H262"], "formed": ["In5–O195", "In9–O218", "In24–O206", "In27–O207", "In32–O230", "In35–H262", "Zn44–O230", "Zn46–H261", "Zn50–O125", "Hf149–H261"]}, "reverse_barrier_eV": {"HSE06": 1.18, "HISS": 1.68, "r²SCAN": 1.08, "r²SCAN+rVV10": 1.06, "RPBE": 0.76}, "eV over the neutral site alone and H₂ in the gas": {"top": {"HSE06": 1.9, "HISS": 2.15, "r²SCAN": 1.65, "r²SCAN+rVV10": 1.52, "RPBE": 2.19}, "end": {"HSE06": 0.72, "HISS": 0.47, "r²SCAN": 0.57, "r²SCAN+rVV10": 0.47, "RPBE": 1.43}}, "paths": {"HSE06": {"distance_along_it_angstrom": [0.0, 1.51, 2.97, 4.19, 6.05, 8.2, 8.53], "uncorrected_energy_eV": [0.0, 0.43, 0.91, 0.87, -0.14, -0.26, -0.27], "lengths_angstrom": {"In5–O195": [3.32, 3.32, 3.29, 3.25, 2.5, 2.42, 2.42], "In5–O260": [2.35, 2.36, 2.4, 2.47, 3.1, 3.2, 3.19], "In9–O218": [2.86, 2.83, 2.79, 2.76, 2.48, 2.49, 2.49], "In24–O206": [2.81, 2.67, 2.23, 2.21, 2.22, 2.25, 2.25], "In27–O207": [3.0, 3.09, 3.12, 3.14, 2.3, 2.25, 2.25], "In27–O240": [2.21, 2.21, 2.22, 2.21, 2.65, 2.82, 2.84], "In32–O230": [3.56, 3.32, 2.99, 3.07, 3.0, 2.26, 2.22], "In35–O230": [2.08, 2.11, 2.19, 2.17, 2.14, 2.6, 2.67], "In35–H261": [2.6, 2.37, 2.26, 2.25, 2.16, 2.98, 3.18], "In35–H262": [2.75, 2.31, 2.43, 2.4, 2.76, 1.76, 1.75], "Zn44–O230": [2.97, 2.69, 2.36, 2.4, 2.39, 2.31, 2.29], "Zn46–H261": [2.16, 2.86, 2.55, 1.99, 1.6, 1.55, 1.55], "Zn49–O206": [2.08, 2.14, 3.0, 3.55, 3.46, 2.9, 2.91], "Zn50–O125": [2.7, 2.41, 2.23, 2.26, 2.3, 2.25, 2.28], "Hf144–O195": [2.52, 2.52, 2.53, 2.54, 3.02, 3.06, 3.06], "Hf149–H261": [2.56, 2.31, 2.15, 2.09, 2.41, 1.97, 1.95], "Hf155–H262": [3.76, 3.39, 2.9, 2.63, 1.99, 2.55, 2.58], "H261–H262": [0.77, 0.76, 0.77, 0.91, 2.26, 1.85, 1.91]}}, "r²SCAN": {"distance_along_it_angstrom": [0.0, 1.13, 2.11, 3.46, 4.77, 6.09, 7.2], "uncorrected_energy_eV": [0.0, 0.04, 0.1, 0.38, 1.06, 0.04, -0.03], "lengths_angstrom": {"In5–O195": [3.32, 3.32, 3.31, 3.31, 3.28, 3.26, 2.47], "In5–O260": [2.34, 2.35, 2.35, 2.36, 2.42, 2.5, 3.13], "In24–O206": [2.83, 2.79, 2.8, 2.5, 2.25, 2.25, 2.26], "In27–O207": [2.87, 2.89, 2.88, 2.98, 2.85, 2.36, 2.3], "In27–O240": [2.23, 2.23, 2.23, 2.22, 2.27, 2.57, 2.71], "In32–O230": [3.51, 3.36, 3.39, 3.25, 3.03, 2.43, 2.27], "In35–O230": [2.09, 2.1, 2.1, 2.13, 2.16, 2.43, 2.59], "In35–H261": [2.61, 2.57, 2.45, 2.4, 2.31, 2.8, 3.1], "In35–H262": [2.75, 2.62, 2.72, 2.32, 2.26, 1.78, 1.76], "Zn44–O230": [2.93, 2.76, 2.79, 2.61, 2.4, 2.3, 2.28], "Zn46–H261": [2.18, 2.1, 2.09, 2.62, 1.89, 1.54, 1.54], "Zn49–O206": [2.08, 2.08, 2.08, 2.34, 3.07, 2.94, 2.9], "Zn50–O125": [2.68, 2.57, 2.62, 2.39, 2.26, 2.19, 2.22], "Hf144–O195": [2.52, 2.52, 2.53, 2.53, 2.54, 2.54, 3.04], "Hf149–H261": [2.56, 2.74, 2.91, 2.38, 2.22, 2.04, 1.96], "Hf155–H262": [3.75, 3.07, 3.69, 3.46, 2.83, 2.64, 2.59], "H261–H262": [0.77, 0.76, 0.75, 0.76, 0.95, 1.79, 1.88]}}}, "hydrogen's_vibrations_in_r²SCAN": {"moving_atoms_with_all_others_held": ["H261", "H262"], "harmonic_modes_per_cm": {"start": [454, 483, 577, 762, 923, 3986], "top": [140, 621, 965, 1085, 1351, 1505], "end": [423, 675, 734, 898, 1711, 2133], "H₂ in the gas": [4437]}, "note": "The top's unstable mode needs atoms that are held here, so it isn't among these, and the top's zero-point term keeps a mode too many.", "zero_point_energy_to_add_eV": {"barrier": {"H": -0.094, "D": -0.067}, "top_over_H₂_in_the_gas": {"H": 0.08, "D": 0.05}, "reverse_barrier": {"H": -0.056, "D": -0.04}, "reaction_energy": {"H": -0.038, "D": -0.027}}}, "rates": {"about": "Estimates as (kT/h) exp(−barrier/kT), with any zero-point term above, and with no entropy or tunnelling. They are for atoms that already lie as at that end, so the supply of a reactant isn't in them. A barrier under 0.15 eV has none, nor has a path with no top between its ends, or an end that is held or that lies over a dip. The isotope ratio is from the harmonic partition functions of the modes above. An error of 0.1 eV is a factor of 18 at 125 °C, and of 6 at 400 °C.", "reverse at 125 °C": {"log10_per_second": {"HSE06": -1.3, "HISS": -7.6, "r²SCAN": 0.0, "r²SCAN+rVV10": 0.2, "RPBE": 4.0}, "spread_in_decades": 11.6, "rate_over_that_with_D_for_every_moving_H": 1.5}, "reverse at 400 °C": {"log10_per_second": {"HSE06": 4.7, "HISS": 1.0, "r²SCAN": 5.5, "r²SCAN+rVV10": 5.6, "RPBE": 7.9}, "spread_in_decades": 6.9, "rate_over_that_with_D_for_every_moving_H": 1.2}}, "electrons_in_HSE06": {"gap of amorphous In₃GaZn₂O₈, eV": 2.26, "start": {"iao_charges": {"H261": 0.04, "H262": -0.02, "Zn46": 1.45, "In35": 1.11, "Hf149": 1.49, "Hf155": 1.54}}, "top": {"iao_charges": {"H261": -0.01, "H262": 0.04, "Zn46": 1.22, "In35": 0.91, "Hf149": 1.4, "Hf155": 1.52}, "localised orbitals over the valence edge of amorphous In₃GaZn₂O₈": [{"eV": 2.68, "spin": "up", "filling": 1.0, "largest_shares": {"Zn46": 0.16, "H261": 0.09, "In35": 0.06, "H262": 0.04}}, {"eV": 2.79, "spin": "down", "filling": 1.0, "largest_shares": {"Zn46": 0.12, "H261": 0.07, "In35": 0.06, "O234": 0.03}}, {"eV": 3.54, "spin": "down", "filling": 0.0, "largest_shares": {"Zn46": 0.1, "H261": 0.06, "H262": 0.02, "In24": 0.02}}]}, "end": {"iao_charges": {"H261": -0.45, "H262": -0.23, "Zn46": 1.43, "In35": 0.97, "Hf149": 1.41, "Hf155": 1.53}, "localised orbitals over the valence edge of amorphous In₃GaZn₂O₈": [{"eV": 0.72, "spin": "both", "filling": 1.0, "largest_shares": {"H261": 0.24, "H262": 0.14, "O99": 0.11, "Zn46": 0.08}}]}}, "ends_in_HSE06": {"start": [{"atom": "H261", "bonds_angstrom": {"H262": 0.768}}, {"atom": "H262", "bonds_angstrom": {"H261": 0.768, "Hf149": 2.466}, "bond_angles_degrees": [88.6]}, {"atom": "Zn46", "bonds_angstrom": {"O99": 1.846, "O81": 1.938, "O96": 1.947}, "bond_angles_degrees": [92.1, 129.9, 136.3]}, {"atom": "In35", "bonds_angstrom": {"O134": 2.071, "O230": 2.077, "O234": 2.103, "O103": 2.181, "O62": 2.239}}, {"atom": "Hf149", "bonds_angstrom": {"O256": 1.985, "O244": 1.997, "O183": 2.0, "O108": 2.035, "O207": 2.053, "H262": 2.466}}, {"atom": "Hf155", "bonds_angstrom": {"O230": 2.048, "O256": 2.069, "O186": 2.083, "O192": 2.096, "O189": 2.154, "O125": 2.353, "O106": 2.371}}], "end": [{"atom": "H261", "bonds_angstrom": {"Zn46": 1.553, "Hf149": 1.946}, "bond_angles_degrees": [150.9]}, {"atom": "H262", "bonds_angstrom": {"In35": 1.752, "Hf149": 2.318}, "bond_angles_degrees": [146.2]}, {"atom": "Zn46", "bonds_angstrom": {"H261": 1.553, "O99": 1.919, "O96": 1.979, "O81": 2.048}, "bond_angles_degrees": [91.5, 93.2, 94.3, 111.5, 131.8, 140.0]}, {"atom": "In35", "bonds_angstrom": {"H262": 1.752, "O134": 2.094, "O234": 2.15, "O103": 2.175, "O62": 2.296}}, {"atom": "Hf149", "bonds_angstrom": {"H261": 1.946, "O256": 2.009, "O244": 2.022, "O108": 2.051, "O183": 2.111, "O207": 2.134, "H262": 2.318}}, {"atom": "Hf155", "bonds_angstrom": {"O186": 2.062, "O256": 2.064, "O230": 2.088, "O192": 2.114, "O189": 2.157, "O125": 2.363, "O106": 2.405}}]}, "near_atoms_in_HSE06_angstrom": {"start": {"H262": [-0.2, 1.78, 0.72], "H261": [0.55, 1.6, 0.65], "O62": [-0.89, -1.48, 0.75], "Hf149": [-0.46, 1.27, -1.68], "O244": [-0.65, -0.7, -1.91], "In35": [0.37, -0.43, 2.27], "O186": [1.74, -1.75, -0.21], "O256": [1.51, 1.39, -1.43], "O207": [-2.03, 1.36, -0.37], "O230": [2.0, 0.3, 1.2], "Hf155": [2.81, -0.02, -0.66], "Zn46": [0.52, 3.65, 1.35], "O234": [-1.26, 0.6, 3.09], "Zn44": [2.37, -2.63, 1.41], "O134": [0.95, -2.34, 2.83], "O183": [-0.33, 1.14, -3.67], "Zn50": [2.71, 1.57, 2.46], "O189": [2.7, -1.15, -2.48], "O108": [-1.34, 3.01, -2.26], "O125": [3.53, 2.14, -0.05], "O103": [1.38, 0.78, 3.78], "In27": [-2.69, 2.16, 2.45], "O99": [0.75, 4.31, -0.36], "O81": [-0.97, 3.37, 2.56], "Zn54": [-0.03, 2.14, 3.91], "O96": [1.82, 3.42, 2.78], "O106": [4.04, 1.04, -2.39], "O192": [4.78, -0.66, -0.35], "In32": [5.39, -0.54, 1.88], "Zn49": [1.76, 5.41, 3.01], "O240": [-3.8, 2.49, 4.33], "O206": [3.15, -4.53, 4.14], "In24": [4.87, -2.42, 4.79], "O260": [-1.48, -1.75, 8.58], "In9": [-1.82, 0.14, 9.55], "In5": [-0.73, -2.47, 10.69], "O218": [-3.24, -1.97, 10.85], "Hf144": [-4.42, -4.2, -12.23], "O195": [-2.24, -3.36, -13.16]}, "top, those over 0.1 Å from the start": {"H262": [0.0, 0.0, 0.0], "H261": [0.17, 0.68, 0.33], "O62": [-0.98, -1.59, 0.69], "In35": [0.47, -0.22, 2.38], "O207": [-2.1, 1.34, -0.44], "O230": [2.41, -0.06, 1.38], "Zn46": [0.45, 3.06, 1.19], "O234": [-1.31, 0.62, 3.23], "Zn44": [2.39, -2.42, 1.45], "O134": [0.9, -2.2, 2.84], "Zn50": [2.73, 1.7, 2.13], "O125": [3.49, 2.17, 0.09], "O103": [1.42, 1.01, 3.82], "Zn54": [-0.08, 2.23, 3.94], "O96": [1.87, 3.49, 2.63], "Zn49": [1.47, 5.35, 2.58], "O206": [3.43, -4.18, 4.3], "In24": [4.75, -2.44, 4.73]}, "end, those over 0.1 Å from the start": {"H262": [0.58, 0.52, 0.55], "H261": [-0.16, 2.25, 0.29], "O62": [-1.02, -1.63, 0.76], "Hf149": [-0.41, 1.3, -1.39], "O244": [-0.71, -0.66, -1.78], "In35": [0.35, -0.33, 2.07], "O186": [1.68, -1.68, -0.14], "O207": [-2.17, 1.35, -0.18], "O230": [2.96, -0.2, 1.5], "Zn46": [0.54, 3.34, 1.15], "O234": [-1.36, 0.61, 2.97], "Zn44": [2.44, -2.42, 1.52], "O134": [0.88, -2.2, 2.84], "O183": [-0.24, 1.19, -3.49], "Zn50": [2.74, 1.62, 2.22], "O189": [2.78, -1.19, -2.4], "O108": [-1.33, 2.98, -2.12], "O125": [3.44, 2.14, 0.11], "O103": [1.31, 0.93, 3.57], "In27": [-2.53, 2.11, 1.91], "O99": [0.93, 4.47, -0.35], "Zn54": [-0.26, 2.06, 3.89], "O96": [1.93, 3.5, 2.55], "In32": [5.14, -0.43, 1.86], "Zn49": [1.52, 5.38, 2.61], "O206": [3.4, -4.2, 4.3], "In24": [4.73, -2.43, 4.73], "O260": [-1.69, -1.72, 8.3], "In9": [-1.88, -0.05, 9.59], "In5": [-0.72, -2.66, 11.2], "O218": [-3.18, -1.82, 10.78], "Hf144": [-4.53, -4.26, -12.25], "O195": [-1.9, -3.25, -13.45]}}, "other_routes_in_r²SCAN": ["Its top lies 0.02 eV under the given one's."], "run_times": ["r²SCAN relaxation in our DFT code (260 atoms): 135 s on 16 vCPUs (AMD EPYC).", "r²SCAN single point with a search for lower states in our DFT code, 6 runs (259 to 261 atoms): 209 to 1,503 s each on 32 vCPUs (AMD EPYC, Intel Xeon).", "sketches of the reaction's routes from a model of springs: 6 s on 2 vCPUs (AMD EPYC).", "searches for saddles and their ends with a learned potential, and not DFT (261 atoms): 77 s on one shared H100.", "r²SCAN single point in our DFT code, 4 runs (261 atoms): 75 to 123 s each on 16 vCPUs (AMD EPYC).", "r²SCAN relaxation of a reaction's end in our DFT code, 9 runs (259 to 261 atoms): 229 to 362 s each on 16 vCPUs (AMD EPYC).", "r²SCAN elastic band in our DFT code, 2 runs (261 atoms): 1,576 to 1,706 s each on 32 vCPUs (AMD EPYC).", "HSE06 relaxation in our DFT code (260 atoms): 35 s on one H200.", "HSE06 single point with a search for lower states in our DFT code (260 atoms): 1,199 s on 32 vCPUs (AMD EPYC).", "HSE06 relaxation of a reaction's end in our DFT code, 3 runs (259 to 261 atoms): 21 to 28 s each on one H200.", "HSE06 elastic band in our DFT code (261 atoms): 284 s on one H200.", "HSE06 single point with a search for lower states in our DFT code, 5 runs (259 to 261 atoms): 63 to 289 s each on one H200.", "HISS single point with a search for lower states in our DFT code, 5 runs (259 to 261 atoms): 90 to 209 s each on one H200.", "HISS single point with a search for lower states in our DFT code (260 atoms): 1,479 s on 32 vCPUs (AMD EPYC).", "RPBE single point with a search for lower states in our DFT code, 6 runs (259 to 261 atoms): 88 to 885 s each on 32 vCPUs (AMD EPYC, Intel Xeon).", "r²SCAN+rVV10 single point with a search for lower states in our DFT code, 6 runs (259 to 261 atoms): 136 to 1,277 s each on 32 vCPUs (AMD EPYC, Intel Xeon).", "r²SCAN displacements of hydrogen in our DFT code, 3 runs (261 atoms): 685 to 777 s each on 16 vCPUs (AMD EPYC)."]}